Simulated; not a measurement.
{"formula": "AgMg2InTe4", "space_group": "I-42m", "property": "point defect", "of": {"defect": "In on Mg's site"}, "method": {"name": "HSE06 supercell at one k-point, with the atoms held where r²SCAN+rVV10 left them after a search in PBEsol, and corrected for its size", "program": "VASP 6.6.1, with our DFT code for the band gap and the permittivities, and pydefect 0.10.1 for the correction", "known_error": "This sort of defect wasn't checked systematically, but donors' levels deeper than 0.1 eV were 0.3 eV from measured ones on average, and anion vacancies' 0.5 eV."}, "notes": ["Charges from +1 to −1 were calculated, in a supercell of 48 atoms whose images lie 12.1 Å apart. There, at one mean-value k-point, away from Γ, VASP relaxed eleven defect structures with PBEsol, and then, with r²SCAN+rVV10, the best at each charge that the defect held. A relaxation stops, often at its first step in the second functional, once it is predicted to gain under 4 meV more in the first or 8 meV in the second, and that gain is counted. One that runs out of steps may have up to 50 meV left. The size correction (after Kumagai and Oba) uses a static permittivity of 8.8 to 9.1 by axis.", "The remaining notes are on the crystal's structure and ground state.", "r²SCAN+rVV10 puts Cu's and Ag's filled d levels too high, so such a compound's gap is typically 0.6 to 1.1 eV too narrow, and can close.", "With spin–orbit coupling a gap in r²SCAN+rVV10 is usually too narrow, so it needn't be nearer the real one than the gap without."], "caution": "Some of these results are doubtful; see the notes after them.", "structure": {"cell": {"a": 6.484, "c": 12.718}, "sites": [["Ag", "2a", 0, 0, 0], ["Mg", "4d", 0, 0.5, 0.25], ["In", "2b", 0, 0, 0.5], ["Te", "8i", 0.2496, 0.2496, 0.1259]], "relaxed_in": "r²SCAN+rVV10", "starting_structure": "a calculated one from the Alexandria database"}, "values": {"host_band_gap_eV": 2.06, "stable_charges": null, "transition_levels": [{"charges": "+1/-1", "above_valence_band_eV": null, "below_conduction_band_eV": null}]}, "ground_state": {"method": "r²SCAN+rVV10", "program": "our DFT code", "energy_above_hull_meV_per_atom": 9, "magnetic_order": "none"}, "notes_on_the_results": {"notes": ["VASP then ran HSE06 on four of the defect's structures and on the perfect cell, with the atoms held. Those are the states that were stable in r²SCAN or might become so, and the hybrid hasn't tested any other charge. The valence-band top is the perfect cell's highest level, moved by r²SCAN's step from its k-point to the true top, and the gap of 2.1 eV is HSE06's by our DFT code. These values leave out spin–orbit coupling, which narrows the ground state's gap by 0.22 eV.", "As the Fermi level rises through the gap, the defect's charge seems to go from +1 to −1. (+1/−1) isn't settled: at a charge of 0, the study in r²SCAN, with self-interaction taken out, traps its electron, and the hybrid binds it less than that study does, and by under 0.6 eV if at all, on a structure from that study. Whatever that state's energy, the charges +1 and −1 cross 1.92 eV above the valence-band top and 0.14 eV below the conduction-band bottom, so the donor level is at least that deep. The charge of −1 may not be stable at all, since the state at a charge of 0 may lie lower.", "Counting from the valence-band top, the study from r²SCAN+rVV10's energies, in the same gap, has (+1/0) at 1.71 eV; (0/−1) unsettled at 1.96 eV. That study's energy at a charge of 0 isn't plain r²SCAN's, whose self-interaction tends to spread a carrier. The trapped electron's energy is taken from its orbital, as calculated in the same structure without that carrier. Not all of that study's levels are settled.", "At a charge of +1, it has 4 Te at 2.82 Å, where Mg had 4 Te at 2.78 Å. At a charge of −1, it has 3 Te at 2.98 to 3.07 Å, 1 Ag at 3.09 Å, 1 Mg at 3.15 Å and 1 In at 3.39 Å, where Mg had 4 Te at 2.78 Å (of which 1 Te is now 4.33 Å away), and lies 2.0 Å off the site.", "With self-interaction taken out, the study in r²SCAN traps an electron 0.35 eV from the conduction-band bottom, at a charge of 0. Methods can differ by half an eV or more on such a carrier, even on one structure.", "These further numbers aren't settled. A state at a charge of 0 isn't counted, since a carrier is bound less than in r²SCAN with its self-interaction taken out. If it is counted, then by HSE06's own states, at +1, 0 and −1, the metastable (+1/0) lies 0.12 eV below the conduction-band bottom.", "At a charge of −1 it has moved so far that it is really an interstitial beside a vacancy. Only the nearest neighbours are listed, so longer bonds may be left out."]}, "run_times": {"this_property": ["Our DFT code, r²SCAN single point, 2 runs (8 atoms): 8 s (32 k-points) and 9 s (147 k-points) on 4 vCPUs.", "Our DFT code, r²SCAN single point with band energies, 3 runs (8 atoms): from 5 s (32 k-points, bands at 3 k-points) to 9 s (32 k-points, bands at 39 k-points) on 4 vCPUs, summing to 22 s.", "Our DFT code, HSE06 single point with band energies (8 atoms, 32 k-points, bands at 1 k-point): 38 s on 16 vCPUs (AMD EPYC).", "Our DFT code, r²SCAN DFPT Γ-point phonons, permittivity and Born charges with their ground state (8 atoms, 75 k-points, 7×7×7 k-mesh for the density and further k-points of its own for the field's response): 67 s on 16 vCPUs (AMD EPYC).", "pydefect, finite-size charge corrections, 18 runs: 2 to 3 s each on 4 vCPUs, summing to 42 s.", "Its runs, timed or not, include those on the perfect crystal, and the semilocal search for the defect's structures."]}}